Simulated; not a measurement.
{"material": "amorphous Sc₀.₈Pr₀.₂O₁.₅ on GaN", "family": "amorphous insulators on GaN and silicon carbide", "design": {"channel": "GaN", "host": "Sc", "guest": "Pr", "share": 0.2, "nitrogen": 0}, "what": "one periodic stack of amorphous Sc₀.₈Pr₀.₂O₁.₅ and GaN(0001), with two interfaces", "formula": "Ga120Pr9Sc35H18N120O75", "method": "Quenched from the melt with the learned potential PET-MAD, and partly relaxed in r²SCAN (our DFT code) with the channel's inner planes held. The barriers use this stack's line-up, HSE06 edges for the channel, and dielectric-dependent PBE0 edges for the vibrating glass. The channel is two mirrored halves, whose backs are capped with hydrogen and face each other across a gap.", "check_against_measurements": {"summary": "Barriers for holes were compared with 18 photoemission values from three groups, mostly of simple oxides on GaN. A change of insulator within one group's values was 0.63 eV off, against 1.03 eV for predicting no change, but among the metal oxides alone it was hardly better than predicting no change. Barriers for electrons failed the same check (1.6 eV off, no better than no change), and oxynitrides, the interface's own dipole and the other properties are unchecked.", "properties": {"barrier for holes": {"bar": "missed, with an error in a change of 0.63 eV, where 0.5 was allowed and predicting no change gives 1.03", "least_change_taken_as_resolved": "0.65 eV"}}, "failed": {"barrier for electrons": "an error in a change of 1.63 eV, against a bar of 0.50 and 1.60 for predicting no change"}}, "known_limit": "Against 12 measured cases on GaN and SiC, ten of this method's conduction edges were within about 0.8 eV, as often high as low. MgO's was about 3 eV too low, and that of an oxide of Al and Ti 1.5 eV too high. So a change in the barrier for electrons between insulators was no better than predicting none. Where our DFT code holds a lanthanide's 4f shell in the core, it uses pslibrary's PAW files with an added f projector. That projector was set by agreement with VASP, so a repeat in VASP isn't wholly independent.", "caveats": ["The learned potential treated Pr as La. DFT has Pr with its 4f shell in the core, so the edges leave out any 4f levels.", "By our own rule, a cell is partly crystallised if its cations' strongest Bragg peak is over half a perfect crystal's. Glassy ones have 0.15 to 0.4 of it, and some lie between.", "The hybrid's gaps of these glasses can miss those of real films by about 2 eV either way. Silica's is 9.9 eV against a measured 8.9 (Afanas'ev and Stesmans, 2000), and MgO's barriers on GaN are 2.3 eV for holes and 0.1 for electrons, against a measured 1.2 and 2.8 (Supardan and colleagues, 2019)."], "quench_ps": 13.8, "partly_crystallised": false, "strongest_bragg_peak_of_the_cations": 0.273, "barriers_ev": {"electrons": 1.647, "holes": 0.909}, "r2scan_gap_at_one_k_point_ev": 2.11, "largest_force_left_ev_angstrom": 0.275, "structure_from_learned_potential": {"lattice_angstrom": [[9.567, 5.524, 0.0], [-9.567, 5.524, 0.0], [0.0, 0.0, 46.826]], "sites_fractional": [["Ga", 0.9966, 0.4943, 0.6022], ["Ga", 0.1675, 0.8309, 0.5977], ["Ga", 0.9992, 0.9965, 0.5985], ["Ga", 0.1643, 0.3308, 0.5982], ["Ga", 0.3333, 0.6652, 0.5993], ["Ga", 0.3322, 0.164, 0.6007], ["Ga", 0.4968, 0.4973, 0.6005], ["Ga", 0.6666, 0.8307, 0.5988], ["Ga", 0.4991, 0.996, 0.5991], ["Ga", 0.6646, 0.3321, 0.591], ["Ga", 0.8311, 0.6661, 0.5976], ["Ga", 0.8351, 0.1675, 0.6016], ["N", 0.1627, 0.6603, 0.5862], ["N", 0.3348, 0.0007, 0.5854], ["N", 0.1675, 0.164, 0.5856], ["N", 0.3323, 0.4977, 0.5856], ["N", 0.5004, 0.8314, 0.5851], ["N", 0.496, 0.3299, 0.5855], ["N", 0.6631, 0.6634, 0.5849], ["N", 0.8327, 0.0003, 0.586], ["N", 0.6672, 0.1649, 0.5861], ["N", 0.8341, 0.4987, 0.5855], ["N", 0.0, 0.8313, 0.5846], ["N", 0.9968, 0.3311, 0.5858], ["Ga", 0.1662, 0.6653, 0.5442], ["Ga", 0.3337, 0.0007, 0.5438], ["Ga", 0.1669, 0.1663, 0.5439], ["Ga", 0.3334, 0.5001, 0.544], ["Ga", 0.4999, 0.8327, 0.5437], ["Ga", 0.4971, 0.333, 0.543], ["Ga", 0.6658, 0.6663, 0.5436], ["Ga", 0.8333, 0.0002, 0.5441], ["Ga", 0.6672, 0.1643, 0.5432], ["Ga", 0.8363, 0.502, 0.543], ["Ga", 0.0005, 0.8338, 0.5433], ["Ga", 0.9994, 0.3331, 0.5442], ["N", 0.0, 0.5, 0.5301], ["N", 0.1667, 0.8333, 0.5301], ["N", 0.0, 0.0, 0.5301], ["N", 0.1667, 0.3333, 0.5301], ["N", 0.3333, 0.6667, 0.5301], ["N", 0.3333, 0.1667, 0.5301], ["N", 0.5, 0.5, 0.5301], ["N", 0.6667, 0.8333, 0.5301], ["N", 0.5, 0.0, 0.5301], ["N", 0.6667, 0.3333, 0.5301], ["N", 0.8333, 0.6667, 0.5301], ["N", 0.8333, 0.1667, 0.5301], ["Ga", 0.0, 0.5, 0.4883], ["Ga", 0.1667, 0.8333, 0.4883], ["Ga", 0.0, 0.0, 0.4883], ["Ga", 0.1667, 0.3333, 0.4883], ["Ga", 0.3333, 0.6667, 0.4883], ["Ga", 0.3333, 0.1667, 0.4883], ["Ga", 0.5, 0.5, 0.4883], ["Ga", 0.6667, 0.8333, 0.4883], ["Ga", 0.5, 0.0, 0.4883], ["Ga", 0.6667, 0.3333, 0.4883], ["Ga", 0.8333, 0.6667, 0.4883], ["Ga", 0.8333, 0.1667, 0.4883], ["N", 0.1667, 0.6667, 0.4746], ["N", 0.3333, 1.0, 0.4746], ["N", 0.1667, 0.1667, 0.4746], ["N", 0.3333, 0.5, 0.4746], ["N", 0.5, 0.8333, 0.4746], ["N", 0.5, 0.3333, 0.4746], ["N", 0.6667, 0.6667, 0.4746], ["N", 0.8333, 1.0, 0.4746], ["N", 0.6667, 0.1667, 0.4746], ["N", 0.8333, 0.5, 0.4746], ["N", 0.0, 0.8333, 0.4746], ["N", 1.0, 0.3333, 0.4746], ["Ga", 0.1667, 0.6667, 0.4328], ["Ga", 0.3333, 1.0, 0.4328], ["Ga", 0.1667, 0.1667, 0.4328], ["Ga", 0.3333, 0.5, 0.4328], ["Ga", 0.5, 0.8333, 0.4328], ["Ga", 0.5, 0.3333, 0.4328], ["Ga", 0.6667, 0.6667, 0.4328], ["Ga", 0.8333, 1.0, 0.4328], ["Ga", 0.6667, 0.1667, 0.4328], ["Ga", 0.8333, 0.5, 0.4328], ["Ga", 0.0, 0.8333, 0.4328], ["Ga", 1.0, 0.3333, 0.4328], ["N", 0.0, 0.5, 0.4191], ["N", 0.1667, 0.8333, 0.4191], ["N", 0.0, 0.0, 0.4191], ["N", 0.1667, 0.3333, 0.4191], ["N", 0.3333, 0.6667, 0.4191], ["N", 0.3333, 0.1667, 0.4191], ["N", 0.5, 0.5, 0.4191], ["N", 0.6667, 0.8333, 0.4191], ["N", 0.5, 0.0, 0.4191], ["N", 0.6667, 0.3333, 0.4191], ["N", 0.8333, 0.6667, 0.4191], ["N", 0.8333, 0.1667, 0.4191], ["Ga", 0.0, 0.5, 0.3773], ["Ga", 0.1667, 0.8333, 0.3773], ["Ga", 0.0, 0.0, 0.3773], ["Ga", 0.1667, 0.3333, 0.3773], ["Ga", 0.3333, 0.6667, 0.3773], ["Ga", 0.3333, 0.1667, 0.3773], ["Ga", 0.5, 0.5, 0.3773], ["Ga", 0.6667, 0.8333, 0.3773], ["Ga", 0.5, 0.0, 0.3773], ["Ga", 0.6667, 0.3333, 0.3773], ["Ga", 0.8333, 0.6667, 0.3773], ["Ga", 0.8333, 0.1667, 0.3773], ["N", 0.1667, 0.6667, 0.3637], ["N", 0.3333, 1.0, 0.3637], ["N", 0.1667, 0.1667, 0.3637], ["N", 0.3333, 0.5, 0.3637], ["N", 0.5, 0.8333, 0.3637], ["N", 0.5, 0.3333, 0.3637], ["N", 0.6667, 0.6667, 0.3637], ["N", 0.8333, 1.0, 0.3637], ["N", 0.6667, 0.1667, 0.3637], ["N", 0.8333, 0.5, 0.3637], ["N", 0.0, 0.8333, 0.3637], ["N", 1.0, 0.3333, 0.3637], ["H", 0.3333, 1.0, 0.3419], ["H", 0.1667, 0.1667, 0.3419], ["H", 0.3333, 0.5, 0.3419], ["H", 0.5, 0.8333, 0.3419], ["H", 0.6667, 0.6667, 0.3419], ["H", 0.6667, 0.1667, 0.3419], ["H", 0.8333, 0.5, 0.3419], ["H", 0.0, 0.8333, 0.3419], ["H", 1.0, 0.3333, 0.3419], ["Ga", 0.0029, 0.5035, 0.9979], ["Ga", 0.1699, 0.8365, 1.0], ["Ga", 0.0045, 0.003, 0.0011], ["Ga", 0.1713, 0.3363, 0.0003], ["Ga", 0.3356, 0.6672, 0.9996], ["Ga", 0.3362, 0.1681, 0.9965], ["Ga", 0.5034, 0.5052, 0.9996], ["Ga", 0.6677, 0.8373, 0.0003], ["Ga", 0.5028, 0.0027, 0.998], ["Ga", 0.6678, 0.3363, 0.0078], ["Ga", 0.8359, 0.6709, 1.0], ["Ga", 0.8395, 0.1702, 0.998], ["N", 0.168, 0.6672, 0.0133], ["N", 0.3383, 0.0047, 0.0126], ["N", 0.172, 0.169, 0.0136], ["N", 0.336, 0.5025, 0.014], ["N", 0.5015, 0.837, 0.0136], ["N", 0.5005, 0.3361, 0.0137], ["N", 0.6695, 0.6706, 0.0136], ["N", 0.8353, 0.004, 0.0136], ["N", 0.6709, 0.1689, 0.0126], ["N", 0.8359, 0.5036, 0.0138], ["N", 0.0033, 0.8355, 0.0141], ["N", 0.0022, 0.3368, 0.0126], ["Ga", 0.167, 0.6667, 0.0549], ["Ga", 0.3341, 0.0011, 0.0545], ["Ga", 0.1678, 0.167, 0.0551], ["Ga", 0.3334, 0.5005, 0.0554], ["Ga", 0.4998, 0.8335, 0.0551], ["Ga", 0.4973, 0.3333, 0.0559], ["Ga", 0.667, 0.6672, 0.0553], ["Ga", 0.8335, 0.0005, 0.0552], ["Ga", 0.6671, 0.1645, 0.0557], ["Ga", 0.8361, 0.5027, 0.0561], ["Ga", 0.001, 0.8341, 0.0555], ["Ga", 0.0004, 0.3338, 0.0547], ["N", 0.0, 0.5, 0.0691], ["N", 0.1667, 0.8333, 0.0691], ["N", 0.0, 0.0, 0.0691], ["N", 0.1667, 0.3333, 0.0691], ["N", 0.3333, 0.6667, 0.0691], ["N", 0.3333, 0.1667, 0.0691], ["N", 0.5, 0.5, 0.0691], ["N", 0.6667, 0.8333, 0.0691], ["N", 0.5, 0.0, 0.0691], ["N", 0.6667, 0.3333, 0.0691], ["N", 0.8333, 0.6667, 0.0691], ["N", 0.8333, 0.1667, 0.0691], ["Ga", 0.0, 0.5, 0.1109], ["Ga", 0.1667, 0.8333, 0.1109], ["Ga", 0.0, 0.0, 0.1109], ["Ga", 0.1667, 0.3333, 0.1109], ["Ga", 0.3333, 0.6667, 0.1109], ["Ga", 0.3333, 0.1667, 0.1109], ["Ga", 0.5, 0.5, 0.1109], ["Ga", 0.6667, 0.8333, 0.1109], ["Ga", 0.5, 0.0, 0.1109], ["Ga", 0.6667, 0.3333, 0.1109], ["Ga", 0.8333, 0.6667, 0.1109], ["Ga", 0.8333, 0.1667, 0.1109], ["N", 0.1667, 0.6667, 0.1246], ["N", 0.3333, 1.0, 0.1246], ["N", 0.1667, 0.1667, 0.1246], ["N", 0.3333, 0.5, 0.1246], ["N", 0.5, 0.8333, 0.1246], ["N", 0.5, 0.3333, 0.1246], ["N", 0.6667, 0.6667, 0.1246], ["N", 0.8333, 1.0, 0.1246], ["N", 0.6667, 0.1667, 0.1246], ["N", 0.8333, 0.5, 0.1246], ["N", 0.0, 0.8333, 0.1246], ["N", 1.0, 0.3333, 0.1246], ["Ga", 0.1667, 0.6667, 0.1664], ["Ga", 0.3333, 1.0, 0.1664], ["Ga", 0.1667, 0.1667, 0.1664], ["Ga", 0.3333, 0.5, 0.1664], ["Ga", 0.5, 0.8333, 0.1664], ["Ga", 0.5, 0.3333, 0.1664], ["Ga", 0.6667, 0.6667, 0.1664], ["Ga", 0.8333, 1.0, 0.1664], ["Ga", 0.6667, 0.1667, 0.1664], ["Ga", 0.8333, 0.5, 0.1664], ["Ga", 0.0, 0.8333, 0.1664], ["Ga", 1.0, 0.3333, 0.1664], ["N", 0.0, 0.5, 0.1801], ["N", 0.1667, 0.8333, 0.1801], ["N", 0.0, 0.0, 0.1801], ["N", 0.1667, 0.3333, 0.1801], ["N", 0.3333, 0.6667, 0.1801], ["N", 0.3333, 0.1667, 0.1801], ["N", 0.5, 0.5, 0.1801], ["N", 0.6667, 0.8333, 0.1801], ["N", 0.5, 0.0, 0.1801], ["N", 0.6667, 0.3333, 0.1801], ["N", 0.8333, 0.6667, 0.1801], ["N", 0.8333, 0.1667, 0.1801], ["Ga", 0.0, 0.5, 0.2219], ["Ga", 0.1667, 0.8333, 0.2219], ["Ga", 0.0, 0.0, 0.2219], ["Ga", 0.1667, 0.3333, 0.2219], ["Ga", 0.3333, 0.6667, 0.2219], ["Ga", 0.3333, 0.1667, 0.2219], ["Ga", 0.5, 0.5, 0.2219], ["Ga", 0.6667, 0.8333, 0.2219], ["Ga", 0.5, 0.0, 0.2219], ["Ga", 0.6667, 0.3333, 0.2219], ["Ga", 0.8333, 0.6667, 0.2219], ["Ga", 0.8333, 0.1667, 0.2219], ["N", 0.1667, 0.6667, 0.2355], ["N", 0.3333, 1.0, 0.2355], ["N", 0.1667, 0.1667, 0.2355], ["N", 0.3333, 0.5, 0.2355], ["N", 0.5, 0.8333, 0.2355], ["N", 0.5, 0.3333, 0.2355], ["N", 0.6667, 0.6667, 0.2355], ["N", 0.8333, 1.0, 0.2355], ["N", 0.6667, 0.1667, 0.2355], ["N", 0.8333, 0.5, 0.2355], ["N", 0.0, 0.8333, 0.2355], ["N", 1.0, 0.3333, 0.2355], ["H", 0.3333, 1.0, 0.2573], ["H", 0.1667, 0.1667, 0.2573], ["H", 0.3333, 0.5, 0.2573], ["H", 0.5, 0.8333, 0.2573], ["H", 0.6667, 0.6667, 0.2573], ["H", 0.6667, 0.1667, 0.2573], ["H", 0.8333, 0.5, 0.2573], ["H", 0.0, 0.8333, 0.2573], ["H", 1.0, 0.3333, 0.2573], ["O", 0.1728, 0.841, 0.6368], ["Sc", 0.8312, 0.0062, 0.6609], ["O", 0.4495, 0.8395, 0.822], ["O", 0.0208, 0.9077, 0.854], ["O", 0.0088, 0.358, 0.8932], ["O", 0.9366, 0.3909, 0.7824], ["O", 0.2483, 0.3308, 0.6913], ["O", 0.0026, 0.666, 0.6888], ["O", 0.1422, 0.0953, 0.7424], ["O", 0.5524, 0.1737, 0.6967], ["O", 0.0325, 0.216, 0.8435], ["O", 0.3513, 0.6772, 0.9603], ["O", 0.5456, 0.8422, 0.7393], ["Sc", 0.5027, 0.6596, 0.9342], ["Sc", 0.7379, 0.9862, 0.7706], ["Sc", 0.835, 0.8375, 0.94], ["O", 0.9997, 0.0963, 0.6891], ["O", 0.8213, 0.1591, 0.6411], ["Sc", 0.4293, 0.6411, 0.8081], ["O", 0.3697, 0.8645, 0.6884], ["O", 0.1749, 0.327, 0.961], ["Sc", 0.0259, 0.1653, 0.9385], ["O", 0.2652, 0.9191, 0.8003], ["O", 0.5167, 0.0026, 0.9584], ["Sc", 0.5004, 0.8236, 0.6619], ["Sc", 0.3477, 0.1303, 0.8269], ["Sc", 0.3338, 0.9887, 0.6596], ["Sc", 0.924, 0.7016, 0.8276], ["O", 0.831, 0.6708, 0.6364], ["O", 0.3349, 0.9298, 0.7422], ["O", 0.8377, 0.8012, 0.6882], ["Sc", 0.1321, 0.9546, 0.7741], ["Pr", 0.3789, 0.5908, 0.7371], ["O", 0.331, 0.6807, 0.776], ["Pr", 0.4637, 0.3301, 0.6998], ["O", 0.413, 0.3102, 0.8498], ["O", 0.1868, 0.6092, 0.7198], ["Sc", 0.1836, 0.7946, 0.7139], ["O", 0.6797, 0.7449, 0.9073], ["Sc", 0.0004, 0.7991, 0.6596], ["O", 0.8424, 0.171, 0.9576], ["Sc", 0.9704, 0.0244, 0.8252], ["O", 0.3844, 0.4986, 0.9087], ["Pr", 0.2662, 0.4012, 0.8663], ["O", 0.6704, 0.9693, 0.6886], ["O", 0.5195, 0.6699, 0.6889], ["Sc", 0.2659, 0.8088, 0.8378], ["Sc", 0.728, 0.6904, 0.7795], ["O", 0.9948, 0.0037, 0.9618], ["Sc", 0.6836, 0.8182, 0.7148], ["O", 0.2608, 0.4268, 0.8087], ["Sc", 0.583, 0.4886, 0.8325], ["Sc", 0.3523, 0.3323, 0.7833], ["O", 0.8442, 0.9596, 0.7387], ["Sc", 0.4136, 0.8887, 0.7783], ["O", 0.1639, 0.9583, 0.6872], ["O", 0.4056, 0.3798, 0.7427], ["O", 0.5225, 0.5323, 0.7922], ["O", 0.8487, 0.6855, 0.9609], ["Pr", 0.1722, 0.4983, 0.6675], ["O", 0.6708, 0.8418, 0.9603], ["O", 0.7666, 0.5477, 0.8019], ["O", 0.6877, 0.4908, 0.6858], ["Sc", 0.1027, 0.2389, 0.722], ["Sc", 0.3395, 0.8267, 0.94], ["O", 0.4952, 0.837, 0.9144], ["Pr", 0.7966, 0.3224, 0.6774], ["O", 0.67, 0.8273, 0.639], ["O", 0.4977, 0.5102, 0.9607], ["O", 0.5094, 0.4877, 0.6388], ["O", 0.2813, 0.6484, 0.8626], ["O", 0.0265, 0.7991, 0.7395], ["Sc", 0.0172, 0.4548, 0.7406], ["O", 0.184, 0.1992, 0.9086], ["O", 0.3414, 0.6675, 0.6386], ["Sc", 0.659, 0.6353, 0.6601], ["O", 0.3556, 0.1917, 0.9582], ["Sc", 0.0521, 0.3132, 0.798], ["O", 0.997, 0.9927, 0.6383], ["O", 0.7621, 0.6421, 0.8531], ["O", 0.8253, 0.4444, 0.7325], ["O", 0.6134, 0.0779, 0.7653], ["Sc", 0.1595, 0.1688, 0.6592], ["Pr", 0.8292, 0.3457, 0.9245], ["Sc", 0.8357, 0.8105, 0.8782], ["O", 0.1874, 0.7605, 0.908], ["O", 0.1908, 0.1257, 0.8031], ["Pr", 0.5409, 0.8096, 0.8677], ["O", 0.9172, 0.5496, 0.9037], ["Pr", 0.7075, 0.3314, 0.7759], ["O", 0.1541, 0.3175, 0.6372], ["Sc", 0.09, 0.5834, 0.8818], ["O", 0.9433, 0.8455, 0.7963], ["O", 0.9759, 0.4642, 0.6413], ["Sc", 0.0029, 0.9463, 0.7165], ["Sc", 0.8858, 0.1442, 0.878], ["O", 0.9093, 0.1105, 0.7928], ["O", 0.4877, 0.2649, 0.7983], ["O", 0.7159, 0.131, 0.8982], ["Sc", 0.517, 0.9966, 0.719], ["O", 0.1362, 0.3677, 0.7548], ["O", 0.1778, 0.8318, 0.9609], ["Sc", 0.008, 0.6872, 0.9367], ["O", 0.4944, 0.5994, 0.8462], ["O", 0.8752, 0.0242, 0.912], ["Pr", 0.1823, 0.9886, 0.8955], ["O", 0.0614, 0.6578, 0.8438], ["Sc", 0.3382, 0.3413, 0.9387], ["Sc", 0.8358, 0.6184, 0.7153], ["O", 0.9807, 0.336, 0.7046], ["O", 0.9674, 0.8255, 0.9114], ["O", 0.3234, 0.9887, 0.8581], ["O", 0.6962, 0.656, 0.7381], ["O", 0.9754, 0.5085, 0.9595], ["O", 0.7968, 0.9523, 0.8549], ["Sc", 0.6706, 0.0006, 0.9334], ["O", 0.3279, 0.1583, 0.6414], ["O", 0.4895, 0.9815, 0.638], ["O", 0.6485, 0.8074, 0.792]]}, "structure_after_r2scan": {"lattice_angstrom": [[9.567, 5.524, 0.0], [-9.567, 5.524, 0.0], [0.0, 0.0, 46.826]], "sites_fractional": [["Ga", 0.9983, 0.4946, 0.603], ["Ga", 0.1666, 0.8302, 0.5974], ["Ga", 0.9987, 0.9967, 0.5989], ["Ga", 0.1646, 0.3316, 0.5983], ["Ga", 0.3336, 0.6651, 0.6001], ["Ga", 0.3326, 0.1646, 0.6007], ["Ga", 0.4977, 0.4973, 0.6016], ["Ga", 0.6668, 0.8314, 0.5993], ["Ga", 0.4992, 0.996, 0.5989], ["Ga", 0.6654, 0.332, 0.5918], ["Ga", 0.831, 0.6659, 0.598], ["Ga", 0.835, 0.1683, 0.6016], ["N", 0.1637, 0.6604, 0.5863], ["N", 0.3343, 0.0008, 0.5853], ["N", 0.1675, 0.1643, 0.5857], ["N", 0.3339, 0.4983, 0.586], ["N", 0.5004, 0.8309, 0.5853], ["N", 0.4971, 0.3308, 0.5858], ["N", 0.663, 0.6635, 0.5854], ["N", 0.8326, 0.0004, 0.5861], ["N", 0.667, 0.1648, 0.5858], ["N", 0.8348, 0.4988, 0.5859], ["N", 0.9993, 0.8315, 0.5847], ["N", 0.9975, 0.332, 0.5858], ["Ga", 0.1662, 0.6649, 0.5444], ["Ga", 0.3336, 0.0007, 0.5439], ["Ga", 0.1667, 0.1663, 0.5441], ["Ga", 0.3336, 0.5002, 0.5444], ["Ga", 0.4999, 0.8322, 0.5439], ["Ga", 0.4973, 0.3332, 0.5434], ["Ga", 0.6655, 0.6664, 0.5441], ["Ga", 0.8332, 0.0002, 0.5443], ["Ga", 0.6671, 0.1643, 0.5434], ["Ga", 0.8363, 0.5019, 0.5434], ["Ga", 0.0002, 0.8338, 0.5435], ["Ga", 0.9994, 0.3333, 0.5444], ["N", 0.0, 0.5, 0.5301], ["N", 0.1667, 0.8333, 0.5301], ["N", 0.0, 0.0, 0.5301], ["N", 0.1667, 0.3333, 0.5301], ["N", 0.3333, 0.6667, 0.5301], ["N", 0.3333, 0.1667, 0.5301], ["N", 0.5, 0.5, 0.5301], ["N", 0.6667, 0.8333, 0.5301], ["N", 0.5, 0.0, 0.5301], ["N", 0.6667, 0.3333, 0.5301], ["N", 0.8333, 0.6667, 0.5301], ["N", 0.8333, 0.1667, 0.5301], ["Ga", 0.0, 0.5, 0.4883], ["Ga", 0.1667, 0.8333, 0.4883], ["Ga", 0.0, 0.0, 0.4883], ["Ga", 0.1667, 0.3333, 0.4883], ["Ga", 0.3333, 0.6667, 0.4883], ["Ga", 0.3333, 0.1667, 0.4883], ["Ga", 0.5, 0.5, 0.4883], ["Ga", 0.6667, 0.8333, 0.4883], ["Ga", 0.5, 0.0, 0.4883], ["Ga", 0.6667, 0.3333, 0.4883], ["Ga", 0.8333, 0.6667, 0.4883], ["Ga", 0.8333, 0.1667, 0.4883], ["N", 0.1667, 0.6667, 0.4746], ["N", 0.3333, 1.0, 0.4746], ["N", 0.1667, 0.1667, 0.4746], ["N", 0.3333, 0.5, 0.4746], ["N", 0.5, 0.8333, 0.4746], ["N", 0.5, 0.3333, 0.4746], ["N", 0.6667, 0.6667, 0.4746], ["N", 0.8333, 1.0, 0.4746], ["N", 0.6667, 0.1667, 0.4746], ["N", 0.8333, 0.5, 0.4746], ["N", 0.0, 0.8333, 0.4746], ["N", 1.0, 0.3333, 0.4746], ["Ga", 0.1667, 0.6667, 0.4328], ["Ga", 0.3333, 1.0, 0.4328], ["Ga", 0.1667, 0.1667, 0.4328], ["Ga", 0.3333, 0.5, 0.4328], ["Ga", 0.5, 0.8333, 0.4328], ["Ga", 0.5, 0.3333, 0.4328], ["Ga", 0.6667, 0.6667, 0.4328], ["Ga", 0.8333, 1.0, 0.4328], ["Ga", 0.6667, 0.1667, 0.4328], ["Ga", 0.8333, 0.5, 0.4328], ["Ga", 0.0, 0.8333, 0.4328], ["Ga", 1.0, 0.3333, 0.4328], ["N", 0.0, 0.5, 0.4191], ["N", 0.1667, 0.8333, 0.4191], ["N", 0.0, 0.0, 0.4191], ["N", 0.1667, 0.3333, 0.4191], ["N", 0.3333, 0.6667, 0.4191], ["N", 0.3333, 0.1667, 0.4191], ["N", 0.5, 0.5, 0.4191], ["N", 0.6667, 0.8333, 0.4191], ["N", 0.5, 0.0, 0.4191], ["N", 0.6667, 0.3333, 0.4191], ["N", 0.8333, 0.6667, 0.4191], ["N", 0.8333, 0.1667, 0.4191], ["Ga", 0.0, 0.5, 0.3773], ["Ga", 0.1667, 0.8333, 0.3773], ["Ga", 0.0, 0.0, 0.3773], ["Ga", 0.1667, 0.3333, 0.3773], ["Ga", 0.3333, 0.6667, 0.3773], ["Ga", 0.3333, 0.1667, 0.3773], ["Ga", 0.5, 0.5, 0.3773], ["Ga", 0.6667, 0.8333, 0.3773], ["Ga", 0.5, 0.0, 0.3773], ["Ga", 0.6667, 0.3333, 0.3773], ["Ga", 0.8333, 0.6667, 0.3773], ["Ga", 0.8333, 0.1667, 0.3773], ["N", 0.1667, 0.6667, 0.3637], ["N", 0.3333, 1.0, 0.3637], ["N", 0.1667, 0.1667, 0.3637], ["N", 0.3333, 0.5, 0.3637], ["N", 0.5, 0.8333, 0.3637], ["N", 0.5, 0.3333, 0.3637], ["N", 0.6667, 0.6667, 0.3637], ["N", 0.8333, 1.0, 0.3637], ["N", 0.6667, 0.1667, 0.3637], ["N", 0.8333, 0.5, 0.3637], ["N", 0.0, 0.8333, 0.3637], ["N", 1.0, 0.3333, 0.3637], ["H", 0.3333, 1.0, 0.3419], ["H", 0.1667, 0.1667, 0.3419], ["H", 0.3333, 0.5, 0.3419], ["H", 0.5, 0.8333, 0.3419], ["H", 0.6667, 0.6667, 0.3419], ["H", 0.6667, 0.1667, 0.3419], ["H", 0.8333, 0.5, 0.3419], ["H", 0.0, 0.8333, 0.3419], ["H", 1.0, 0.3333, 0.3419], ["Ga", 0.0005, 0.5026, 0.9983], ["Ga", 0.1668, 0.8346, 0.0004], ["Ga", 0.0029, 0.0031, 0.9998], ["Ga", 0.1696, 0.334, 0.9995], ["Ga", 0.3329, 0.6666, 0.9998], ["Ga", 0.3359, 0.1679, 0.9972], ["Ga", 0.5014, 0.5039, 0.9996], ["Ga", 0.6661, 0.8361, 0.0004], ["Ga", 0.5008, 0.0014, 0.9989], ["Ga", 0.6666, 0.3359, 0.0076], ["Ga", 0.8348, 0.6705, 0.0001], ["Ga", 0.8376, 0.1685, 0.998], ["N", 0.1659, 0.666, 0.0136], ["N", 0.336, 0.0029, 0.0129], ["N", 0.1704, 0.1677, 0.0135], ["N", 0.3337, 0.5013, 0.0138], ["N", 0.4999, 0.8356, 0.0138], ["N", 0.5, 0.3363, 0.014], ["N", 0.6678, 0.6696, 0.0136], ["N", 0.8341, 0.0031, 0.0136], ["N", 0.6696, 0.1684, 0.0128], ["N", 0.8345, 0.5034, 0.0141], ["N", 0.0016, 0.8361, 0.014], ["N", 0.0014, 0.3357, 0.0124], ["Ga", 0.1668, 0.6665, 0.055], ["Ga", 0.3336, 0.0007, 0.0547], ["Ga", 0.1672, 0.1666, 0.0548], ["Ga", 0.3329, 0.5002, 0.0551], ["Ga", 0.4998, 0.8332, 0.0552], ["Ga", 0.4974, 0.3335, 0.0559], ["Ga", 0.6667, 0.6671, 0.0552], ["Ga", 0.8337, 0.0003, 0.055], ["Ga", 0.6671, 0.1645, 0.0557], ["Ga", 0.8357, 0.5026, 0.0561], ["Ga", 0.0006, 0.8343, 0.0553], ["Ga", 0.0005, 0.3337, 0.0545], ["N", 0.0, 0.5, 0.0691], ["N", 0.1667, 0.8333, 0.0691], ["N", 0.0, 0.0, 0.0691], ["N", 0.1667, 0.3333, 0.0691], ["N", 0.3333, 0.6667, 0.0691], ["N", 0.3333, 0.1667, 0.0691], ["N", 0.5, 0.5, 0.0691], ["N", 0.6667, 0.8333, 0.0691], ["N", 0.5, 0.0, 0.0691], ["N", 0.6667, 0.3333, 0.0691], ["N", 0.8333, 0.6667, 0.0691], ["N", 0.8333, 0.1667, 0.0691], ["Ga", 0.0, 0.5, 0.1109], ["Ga", 0.1667, 0.8333, 0.1109], ["Ga", 0.0, 0.0, 0.1109], ["Ga", 0.1667, 0.3333, 0.1109], ["Ga", 0.3333, 0.6667, 0.1109], ["Ga", 0.3333, 0.1667, 0.1109], ["Ga", 0.5, 0.5, 0.1109], ["Ga", 0.6667, 0.8333, 0.1109], ["Ga", 0.5, 0.0, 0.1109], ["Ga", 0.6667, 0.3333, 0.1109], ["Ga", 0.8333, 0.6667, 0.1109], ["Ga", 0.8333, 0.1667, 0.1109], ["N", 0.1667, 0.6667, 0.1246], ["N", 0.3333, 1.0, 0.1246], ["N", 0.1667, 0.1667, 0.1246], ["N", 0.3333, 0.5, 0.1246], ["N", 0.5, 0.8333, 0.1246], ["N", 0.5, 0.3333, 0.1246], ["N", 0.6667, 0.6667, 0.1246], ["N", 0.8333, 1.0, 0.1246], ["N", 0.6667, 0.1667, 0.1246], ["N", 0.8333, 0.5, 0.1246], ["N", 0.0, 0.8333, 0.1246], ["N", 1.0, 0.3333, 0.1246], ["Ga", 0.1667, 0.6667, 0.1664], ["Ga", 0.3333, 1.0, 0.1664], ["Ga", 0.1667, 0.1667, 0.1664], ["Ga", 0.3333, 0.5, 0.1664], ["Ga", 0.5, 0.8333, 0.1664], ["Ga", 0.5, 0.3333, 0.1664], ["Ga", 0.6667, 0.6667, 0.1664], ["Ga", 0.8333, 1.0, 0.1664], ["Ga", 0.6667, 0.1667, 0.1664], ["Ga", 0.8333, 0.5, 0.1664], ["Ga", 0.0, 0.8333, 0.1664], ["Ga", 1.0, 0.3333, 0.1664], ["N", 0.0, 0.5, 0.1801], ["N", 0.1667, 0.8333, 0.1801], ["N", 0.0, 0.0, 0.1801], ["N", 0.1667, 0.3333, 0.1801], ["N", 0.3333, 0.6667, 0.1801], ["N", 0.3333, 0.1667, 0.1801], ["N", 0.5, 0.5, 0.1801], ["N", 0.6667, 0.8333, 0.1801], ["N", 0.5, 0.0, 0.1801], ["N", 0.6667, 0.3333, 0.1801], ["N", 0.8333, 0.6667, 0.1801], ["N", 0.8333, 0.1667, 0.1801], ["Ga", 0.0, 0.5, 0.2219], ["Ga", 0.1667, 0.8333, 0.2219], ["Ga", 0.0, 0.0, 0.2219], ["Ga", 0.1667, 0.3333, 0.2219], ["Ga", 0.3333, 0.6667, 0.2219], ["Ga", 0.3333, 0.1667, 0.2219], ["Ga", 0.5, 0.5, 0.2219], ["Ga", 0.6667, 0.8333, 0.2219], ["Ga", 0.5, 0.0, 0.2219], ["Ga", 0.6667, 0.3333, 0.2219], ["Ga", 0.8333, 0.6667, 0.2219], ["Ga", 0.8333, 0.1667, 0.2219], ["N", 0.1667, 0.6667, 0.2355], ["N", 0.3333, 1.0, 0.2355], ["N", 0.1667, 0.1667, 0.2355], ["N", 0.3333, 0.5, 0.2355], ["N", 0.5, 0.8333, 0.2355], ["N", 0.5, 0.3333, 0.2355], ["N", 0.6667, 0.6667, 0.2355], ["N", 0.8333, 1.0, 0.2355], ["N", 0.6667, 0.1667, 0.2355], ["N", 0.8333, 0.5, 0.2355], ["N", 0.0, 0.8333, 0.2355], ["N", 1.0, 0.3333, 0.2355], ["H", 0.3333, 1.0, 0.2573], ["H", 0.1667, 0.1667, 0.2573], ["H", 0.3333, 0.5, 0.2573], ["H", 0.5, 0.8333, 0.2573], ["H", 0.6667, 0.6667, 0.2573], ["H", 0.6667, 0.1667, 0.2573], ["H", 0.8333, 0.5, 0.2573], ["H", 0.0, 0.8333, 0.2573], ["H", 1.0, 0.3333, 0.2573], ["O", 0.1693, 0.84, 0.6363], ["Sc", 0.8319, 0.0152, 0.6611], ["O", 0.4515, 0.8416, 0.8217], ["O", 0.9902, 0.9043, 0.8525], ["O", 0.9974, 0.299, 0.9027], ["O", 0.9359, 0.393, 0.7831], ["O", 0.2476, 0.3354, 0.6918], ["O", 0.0004, 0.6628, 0.6889], ["O", 0.1501, 0.1046, 0.741], ["O", 0.5706, 0.195, 0.6988], ["O", 0.9921, 0.2017, 0.8422], ["O", 0.3436, 0.679, 0.9606], ["O", 0.5587, 0.8522, 0.7431], ["Sc", 0.4917, 0.6543, 0.935], ["Sc", 0.7553, 0.0137, 0.7671], ["Sc", 0.8317, 0.8383, 0.9401], ["O", 0.003, 0.1042, 0.6883], ["O", 0.8231, 0.1635, 0.6407], ["Sc", 0.3808, 0.6202, 0.8128], ["O", 0.375, 0.876, 0.6879], ["O", 0.172, 0.3181, 0.9605], ["Sc", 0.0223, 0.1719, 0.9348], ["O", 0.2805, 0.9362, 0.7975], ["O", 0.5118, 0.9999, 0.9594], ["Sc", 0.5002, 0.8271, 0.6622], ["Sc", 0.3599, 0.1475, 0.8247], ["Sc", 0.33, 0.9871, 0.6583], ["Sc", 0.9177, 0.7082, 0.8272], ["O", 0.8298, 0.6717, 0.6367], ["O", 0.3454, 0.9314, 0.741], ["O", 0.8418, 0.8056, 0.6886], ["Sc", 0.1363, 0.9679, 0.7739], ["Pr", 0.3941, 0.5967, 0.739], ["O", 0.3213, 0.6817, 0.7768], ["Pr", 0.467, 0.3381, 0.6973], ["O", 0.4083, 0.3095, 0.851], ["O", 0.2007, 0.6157, 0.719], ["Sc", 0.1926, 0.7991, 0.7135], ["O", 0.663, 0.7332, 0.9078], ["Sc", 0.999, 0.7978, 0.6598], ["O", 0.8353, 0.1667, 0.958], ["Sc", 0.9048, 0.9932, 0.822], ["O", 0.3701, 0.4952, 0.9093], ["Pr", 0.2563, 0.3852, 0.8677], ["O", 0.6673, 0.9709, 0.689], ["O", 0.5214, 0.6755, 0.6901], ["Sc", 0.272, 0.8302, 0.833], ["Sc", 0.7219, 0.7059, 0.7808], ["O", 0.9884, 0.0051, 0.9609], ["Sc", 0.6899, 0.8282, 0.715], ["O", 0.2465, 0.4123, 0.8128], ["Sc", 0.5735, 0.4875, 0.831], ["Sc", 0.3478, 0.3401, 0.7808], ["O", 0.856, 0.9814, 0.7354], ["Sc", 0.4263, 0.8914, 0.7764], ["O", 0.1648, 0.9593, 0.6862], ["O", 0.4275, 0.3903, 0.7416], ["O", 0.5046, 0.5612, 0.79], ["O", 0.8476, 0.6859, 0.9611], ["Pr", 0.1782, 0.4979, 0.6689], ["O", 0.6648, 0.8371, 0.9606], ["O", 0.7584, 0.5601, 0.8001], ["O", 0.6932, 0.5052, 0.6876], ["Sc", 0.0994, 0.243, 0.7227], ["Sc", 0.3383, 0.8346, 0.9406], ["O", 0.4867, 0.8333, 0.9152], ["Pr", 0.8135, 0.3656, 0.6811], ["O", 0.6704, 0.83, 0.6395], ["O", 0.4917, 0.506, 0.9608], ["O", 0.5128, 0.488, 0.64], ["O", 0.2688, 0.6292, 0.8568], ["O", 0.0338, 0.8087, 0.7384], ["Sc", 0.0353, 0.4677, 0.7426], ["O", 0.1879, 0.1932, 0.9077], ["O", 0.3424, 0.6682, 0.6392], ["Sc", 0.661, 0.6428, 0.6608], ["O", 0.3649, 0.1953, 0.9593], ["Sc", 0.0442, 0.3101, 0.8012], ["O", 0.9963, 0.9951, 0.6385], ["O", 0.7527, 0.6284, 0.8531], ["O", 0.8428, 0.465, 0.7328], ["O", 0.6231, 0.0988, 0.7632], ["Sc", 0.16, 0.1721, 0.6591], ["Pr", 0.8357, 0.3389, 0.9251], ["Sc", 0.8134, 0.7931, 0.8788], ["O", 0.1953, 0.7831, 0.9065], ["O", 0.2149, 0.1436, 0.7992], ["Pr", 0.5229, 0.7948, 0.8688], ["O", 0.9376, 0.5444, 0.9027], ["Pr", 0.712, 0.3483, 0.7733], ["O", 0.1575, 0.3217, 0.6372], ["Sc", 0.1085, 0.6209, 0.8799], ["O", 0.9499, 0.8507, 0.7956], ["O", 0.9837, 0.4729, 0.6421], ["Sc", 0.0125, 0.9566, 0.7152], ["Sc", 0.8616, 0.1242, 0.8786], ["O", 0.9338, 0.1209, 0.7877], ["O", 0.5033, 0.303, 0.7993], ["O", 0.7018, 0.1243, 0.8993], ["Sc", 0.5289, 0.0124, 0.7181], ["O", 0.1586, 0.3815, 0.756], ["O", 0.1694, 0.8232, 0.9614], ["Sc", 0.0031, 0.6846, 0.9369], ["O", 0.4866, 0.5925, 0.8468], ["O", 0.8613, 0.0074, 0.9123], ["Pr", 0.1604, 0.9806, 0.89], ["O", 0.0707, 0.6909, 0.8438], ["Sc", 0.3367, 0.334, 0.9385], ["Sc", 0.8448, 0.6377, 0.7173], ["O", 0.9858, 0.3446, 0.7075], ["O", 0.9522, 0.8095, 0.9102], ["O", 0.321, 0.9984, 0.8554], ["O", 0.7029, 0.6756, 0.7394], ["O", 0.9684, 0.5064, 0.9601], ["O", 0.7625, 0.9317, 0.8565], ["Sc", 0.6636, 0.9958, 0.9341], ["O", 0.3294, 0.161, 0.6413], ["O", 0.4879, 0.9811, 0.6375], ["O", 0.717, 0.8709, 0.7969]]}, "definitions": "The barrier for holes is the channel's valence edge less the insulator's, and that for electrons is the insulator's conduction edge less the channel's. By our own rule, the glass's valence edge passes over one filled level for every 20 anions, which in oxides usually puts it 0.2 to 0.7 eV under the highest, and with nitrogen can put it further. Its conduction edge passes over up to as many empty levels that are spread over fewer than ten atoms.", "run_times": ["r²SCAN and HSE06 on the channel's crystal in our DFT code (4 atoms): 11 s on 16 vCPUs (Intel Xeon).", "melt, quench and vibrations of the glass with PET-MAD, 6 runs (100 atoms): 1,123 to 3,003 s each on 4 vCPUs (AMD EPYC, Intel Xeon).", "r²SCAN relaxation of the glass in our DFT code, 6 runs (100 atoms): 107 to 487 s each on 16 vCPUs (AMD EPYC, Intel Xeon).", "levels of the glass in our DFT code, once with HSE06 and twice with dielectric-dependent PBE0, 6 runs (100 atoms): 271 to 614 s each on 16 vCPUs (AMD EPYC, Intel Xeon).", "melt and quench of the insulator on the channel with PET-MAD, 10 runs (287 atoms): 831 to 2,066 s each on 16 vCPUs (AMD EPYC).", "r²SCAN relaxation of the stack in our DFT code, 10 runs (377 atoms): 395 to 1,135 s each on 16 vCPUs (AMD EPYC, Intel Xeon)."]}